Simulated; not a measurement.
{"formula": "LiO2", "space_group": "Pbca", "property": "spin–orbit splittings at the band edges", "method": {"name": "r²SCAN with spin–orbit coupling", "program": "dft", "known_error": "In our tests on 11 semiconductors with no atom heavier than tellurium, r²SCAN's split-off energies were typically 5% under the measured ones (in Carrier and Wei, arXiv:cond-mat/0403409), while its gaps are usually too narrow, and its spin splittings have had only one test against measurement (Sakano et al., arXiv:1205.3005)."}, "notes": ["The bands, and so the gap, were made self-consistent with spin–orbit coupling, with no atom moved.", "The crystal has an inversion, which with time reversal keeps every level twofold, so no band's spins are split."], "caution": "The crystal's structure or ground state is in some doubt; see the notes after the results.", "structure": {"cell": {"a": 5.138, "b": 5.957, "c": 7.368}, "sites": [["Li", "8c", 0.0873, 0.2008, 0.12], ["O", "8c", 0.0888, -0.0059, 0.3374], ["O", "8c", 0.242, 0.0402, 0.4774]], "relaxed_in": "r²SCAN", "starting_structure": "a guess, made by putting other elements into another crystal's structure, and relaxing or resizing it with learned potentials"}, "values": {"r²SCAN_gap_without_the_coupling_eV": 0.52, "r²SCAN_gap_with_the_coupling_eV": 0.52, "valence_top_at": "Γ", "conduction_bottom_at": "Γ", "valence_spin_splitting_meV": 0, "valence_spin_splitting_coefficient_α_eV_Å": 0, "conduction_spin_splitting_meV": 0, "conduction_spin_splitting_coefficient_α_eV_Å": 0}, "ground_state": {"method": "r²SCAN", "program": "dft", "energy_above_hull_meV_per_atom": 97, "magnetic_order": "none"}, "notes_on_the_results": {"notes": ["Without the coupling, neither edge is a threefold level that lies clear of the other bands, so no split-off energy is given.", "The remaining notes are on the crystal's structure and ground state.", "Another structure of this formula, one from the Materials Project in space group Pnnm, lies 56 meV per atom below the crystal.", "At its size, the gap in r²SCAN is typically 20 to 40% too narrow, by our tests, and can be under half the real one."]}, "run_times": {"this_property": ["r²SCAN+SOC single point with band energies (24 atoms, 72 k-points, with a search for the band edges over many further k-points): 8 s on 16 vCPUs (AMD EPYC)."]}}